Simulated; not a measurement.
{"formula": "InGa5Al", "space_group": "P4/mmm", "property": "relaxed structure and formation energy", "method": {"name": "r²SCAN", "program": "dft", "known_error": "On alloys and other crystals with few anions or none in our tests, it missed measured formation enthalpies by 0.05 eV per atom and volumes by 1.5% on average. Its competing phases and elements may have used any of our builds. Put on one zero, their energies agreed within 0.13 meV per atom in nine of ten, but about one magnetic run in fifty ended in another state."}, "notes": ["A learned potential took the relaxation's first steps, and DFT finished it. No distortion of lower symmetry was looked for, except any that an order of spins or orbitals brings, so the crystal may be unstable against one.", "The hull is built from a list of measured and predicted phases of these elements, in the same method. Most of those were relaxed by a learned potential and then loosely by DFT, which in a few left the potential's cell as it was.", "The states at the Fermi level are averaged over about 0.1 eV.", "A label such as Ga1 counts that element's sites, in the structure's order.", "The formation energy is relative to tetragonal In, α-Ga and fcc Al.", "Our list of phases has no other structure of this formula, so none was compared."], "values": {"formation_energy_eV_per_atom": 0.104, "energy_above_hull_meV_per_atom": 104, "cohesive_energy_eV_per_atom": 2.78, "band_gap_eV": 0.0, "states_at_fermi_level_per_eV_per_atom": 0.34, "unenhanced_sommerfeld_coefficient_mJ_per_K2_per_mol_of_atoms": 0.79, "density_g_per_cm3": 5.95, "volume_Å3_per_atom": 19.54, "magnetic_order": "none", "dimensions_of_bonding": 3, "is_polar": false, "nearest_neighbours_Å": {"Ga–Al": 2.86, "Ga–Ga": 2.86, "In–Ga": 2.95}, "neighbours": {"In": "8 Ga at 2.95 Å", "Ga1": "4 Al at 2.86 Å and 8 Ga at 2.86 Å [cuboctahedron]", "Ga2": "6 Ga at 2.86 Å, 2 Al at 2.86 Å and 2 In at 2.95 Å", "Al": "12 Ga at 2.86 Å [cuboctahedron]"}, "lowest_mixture_of_other_formulas": [{"formula": "Ga", "share_of_atoms": 0.714}, {"formula": "Al", "share_of_atoms": 0.143}, {"formula": "In", "share_of_atoms": 0.143}], "energy_above_that_mixture_meV_per_atom": 104}, "structure": {"cell": {"a": 4.046, "c": 8.357}, "sites": [["In", "1a", 0, 0, 0], ["Ga", "1b", 0, 0, 0.5], ["Ga", "4i", 0, 0.5, 0.2577], ["Al", "1d", 0.5, 0.5, 0.5]], "relaxed_in": "r²SCAN", "before_relaxation": {"source": "a calculated one from the Alexandria database", "space_group": "P4/mmm", "cell": {"a": 4.053, "c": 8.729}, "sites": [["In", "1a", 0, 0, 0], ["Ga", "1b", 0, 0, 0.5], ["Ga", "4i", 0, 0.5, 0.2582], ["Al", "1d", 0.5, 0.5, 0.5]]}}, "notes_on_the_results": {"notes": ["No moments survive from a start with parallel spins."]}, "run_times": {"relaxation_and_ground_state": ["The learned potential PET-MAD, first guess at the structure, which DFT may not use (7 atoms): 12 s on 4 vCPUs (AMD EPYC).", "r²SCAN single point, 4 runs (7 atoms): from 4 s (216 k-points, light settings) to 18 s (64 k-points, spin-polarised) on 4 vCPUs (Intel Xeon), summing to 44 s.", "r²SCAN relaxation (7 atoms, 294 k-points, 6 steps): 22 s on 4 vCPUs (Intel Xeon).", "r²SCAN relaxation (7 atoms, 576 k-points, 7 steps): 11 s on 16 vCPUs (AMD EPYC).", "r²SCAN single point with band energies (7 atoms, 300 k-points, bands at 160 k-points): 22 s on 4 vCPUs (Intel Xeon).", "Together these used 9.6 vCPU-minutes."]}}